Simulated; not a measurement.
{"formula": "Sr14Al8Ge3", "space_group": "R-3", "property": "surface energy and band edges", "of": {"face": "(0 1 -1 2)", "terminations": ["half a plane of Sr, with Al at 0.19 Å beneath it as cut", "half a plane of Sr, with Al at 0.19 Å beneath it as cut"]}, "method": {"name": "r²SCAN on a slab, with HSE06 for the band edges that are marked so", "program": "dft", "known_error": "In our tests on ten faces, ionisation energies were on average 0.4 eV off in HSE06 and 0.8 in r²SCAN, and up to 1.1 and 1.7 too low (MgO), and seven faces' affinities 0.3 and 0.4 eV off on average, and up to 0.9 and 1.2; the surface energy is untested."}, "notes": ["The band edges given are the crystal's own.", "The surface stress is rough: in our test on one face of a metal, it went from 0.8 to 1.9 N/m with the mesh and the thickness.", "The cut leaves half of one plane on each side, and a face that ends in a whole plane can have very different values.", "The slab's two sides end in the same planes, but their atoms may lie differently, so its energy and stress are their means, and any pair of numbers has one for each.", "The slab is bare and stoichiometric. A learned potential (PET-OMat) chose its cut and starting positions, from which r²SCAN relaxed it, with its middle held. A reconstruction may have been missed."], "caution": "Some of these results are doubtful; see the notes after them.", "values": {"mean_surface_energy_J_per_m2": 0.59, "ionisation_energy_eV": [2.96, 2.8], "electron_affinity_eV": [2.79, 2.63], "ionisation_energy_hse06_eV": [3.04, 2.88], "electron_affinity_hse06_eV": [2.76, 2.6], "work_function_eV": [2.84, 2.69], "mean_tensile_surface_stress_averaged_over_directions_N_per_m": 0.6, "outer_atoms_move_out_from_slab_middle_A": [{"Sr": -0.32}, {"Sr": -0.2}]}, "structure": {"cell": {"a": 11.991, "c": 39.967}, "sites": [["Sr", "3a", 0, 0, 0], ["Sr", "3b", 0, 0, 0.5], ["Sr", "6c", 0, 0, 0.0903], ["Sr", "18f", 0.0027, 0.4938, 0.3032], ["Sr", "18f", 0.0117, 0.3705, 0.7856], ["Sr", "18f", 0.0211, 0.7309, 0.7841], ["Sr", "18f", 0.0902, 0.8748, 0.2896], ["Al", "6c", 0, 0, 0.2231], ["Al", "6c", 0, 0, 0.3598], ["Al", "18f", 0.0137, 0.8781, 0.1677], ["Al", "18f", 0.0582, 0.91, 0.4156], ["Ge", "18f", 0.0552, 0.535, 0.6161]], "relaxed_in": "r²SCAN", "starting_structure": "a measured one from the Crystallography Open Database", "slab": {"atoms": 150, "thickness_A": 27.6, "surface_cell": {"a": 11.99, "b": 15.01, "gamma": 90.0}}}, "ground_state": {"method": "r²SCAN", "program": "dft", "energy_above_hull_meV_per_atom": 0, "magnetic_order": "none"}, "notes_on_the_results": {"notes": ["The slab has next to no gap, because its faces have states of their own or charge passes between them. Moments or a larger reconstruction could open a gap and lower the energy.", "HSE06 was run on a mesh that is coarse for a slab with no gap, so its band edges are less sure.", "The cut breaks 7.2 Sr–Al (3.32 to 3.71 Å), 5.0 Sr–Ge (3.30 to 3.53 Å) and 1.7 Sr–Sr (4.37 Å) bonds per nm², besides 8.9 Sr–Sr (3.61 to 4.27 Å) and 1.1 Sr–Al (3.99 Å) contacts, for the two new faces together.", "Another cut of this face gives 0.58 J/m², as the mean of its two sides.", "The remaining notes are on the crystal's structure and ground state.", "In r²SCAN, a gap as narrow as this crystal's is often half the real one, or less."]}, "run_times": {"this_property": ["The learned potential PET-OMat, first guess at the structure, which DFT may not use (50 atoms): 14 s on 4 vCPUs (AMD EPYC).", "The learned potential PET-OMat, screening and relaxations of candidate slabs, 4 runs: from 95 s (at most 128 atoms, 1 face) to 7.5 min (at most 128 atoms, 9 faces) on 16 vCPUs, summing to 15 min.", "r²SCAN single point, 24 runs: from 17 s (50 atoms, 3×3×3 k-mesh) to 6.3 min (100 atoms, 20 k-points, cell with vacuum) on 16 vCPUs (AMD EPYC), summing to 59 min.", "r²SCAN single point, 8 runs (150 atoms, 20 k-points, cell with vacuum): 3.9 to 9.0 min each on 32 vCPUs, summing to 48 min.", "r²SCAN relaxation in a fixed cell, 10 runs (cell with vacuum): from 2.8 min (100 atoms, 4 k-points, 6 steps) to 6.6 min (200 atoms, 4 k-points, 6 steps) on 16 vCPUs (AMD EPYC), summing to 49 min.", "r²SCAN relaxation in a fixed cell, 4 runs (150 atoms, 12 k-points, cell with vacuum): from 4.1 min (4 steps) to 9.2 min (6 steps) on 32 vCPUs (AMD EPYC), summing to 26 min.", "r²SCAN single point with band energies, 2 runs: 12 s (50 atoms, 16 k-points, bands at 1 k-point) and 11 min (200 atoms, 6 k-points, bands at 10 k-points, cell with vacuum) on 16 vCPUs (AMD EPYC).", "r²SCAN single point with band energies, 4 runs (150 atoms, 20 k-points, bands at 14 k-points, cell with vacuum): 9.9 to 11 min each on 32 vCPUs (AMD EPYC), summing to 41 min.", "HSE06 single point with band energies, 2 runs (50 atoms, 4 k-points, bands at 2 k-points): 59 to 62 s each on 32 vCPUs (AMD EPYC).", "HSE06 single point, 5 runs (100 atoms, cell with vacuum): from 5.5 min (2 k-points) to 12 min (4 k-points) on 16 vCPUs (AMD EPYC), summing to 51 min.", "Together these used 112 vCPU-hours.", "These runs were for 6 cuts of its faces together."]}}